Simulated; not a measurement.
{"property": "binding energies and charge levels of a defect pair", "host": "SiGe, ordered as zinc blende (the real alloy is random)", "formula": "SiGe", "space_group": "F-43m", "defect": "C on a site of Si next to P on a site of Ge", "symbol": "C_Si–P_Ge", "method": "The defects' values and the gaps are calculated by DFT, and not measured. The main ones are the hybrid HSE06's, with r²SCAN's beside them where those were obtained. The program is the DFT code, a plane-wave PAW code, at 420 eV, with one mean-value k-point in each supercell. In every functional the cell is held at r²SCAN's lattice, and the host's sites and the distances between them are r²SCAN's. At each charge r²SCAN relaxed many starts in the small cell (sites, bonds made or broken, spins and random moves), and the best of those in the main cell. HSE06 then relaxed the best few at the charges that might be stable, with further starts where a carrier might settle on one atom. In the main cell the lowest states' energies add r²SCAN's change from that k-point to a 2×2×2 mesh. Charged cells have Kumagai and Oba's correction (Phys. Rev. B 89, 195205), by our own code, with the static permittivity. Band edges are the perfect crystal's in the same functional, a hybrid's from a coarse mesh plus r²SCAN's change to a fine one, and they aren't shifted to the measured gap. As a check of the size, r²SCAN's lowest structures were relaxed again in the large cell. There is no spin–orbit coupling, dispersion term or vibrational energy. Each run's spin is collinear and fixed. Open shells with no net spin were tried only on dangling bonds in a covalent crystal, or where some moments had turned over by themselves. Holes on separate anions were mostly tried only with parallel spins, so their net spin is undecided.", "known_error": "Against 60 measured levels of pairs, most of them in Si and none a deep one in an oxide, this method's HSE06 missed by 0.09 eV on average and by at most 0.42, so close levels or spins may be in the wrong order, and 14 of the 60 came out metastable or at or beyond a band's edge. Against 18 measured binding energies HSE06 missed by 0.21 eV on average and by at most 0.74, nearly always binding too strongly. Other functionals' values weren't checked against measurements. Levels in wide-gap oxides and nitrides are probably less sure, since they move with the share of exact exchange. The large cell moved about 95% of r²SCAN's levels and bindings by 0.09 eV or less, though it tends to move a layered host's further. Searching 61 defects again, with three times the random moves, found a lower state in HSE06 for 5 of them, by 0.2 to 0.5 eV, and at 7 of 183 stable charges.", "definitions": "The two parts are nearest neighbours of their kinds of site, and an interstitial lies beside its partner or on an atom beside it. A binding energy is the separate parts' energy less the pair's, so it's positive where they attract. At a fixed charge the parts share it in the cheapest way that their counted states allow, which may leave a hole (h⁺) or an electron (e⁻) to the crystal. At a given Fermi level each has its own stable charge, and electrons come and go at that level. A neutral defect is the lowest of its neutral state and its charged ones with their carriers given to the crystal, at the band's edge or self-trapped. Each charge has the lowest sites, shape and spin that were found for it, so a level may join states on unlike sites. Levels are thermodynamic. Stable charges, structures and unlabelled values are HSE06's. A level at or just beyond an edge is of a localised state, and may lie inside the real gap, above all where HSE06's is too narrow. Another functional's values are for the same charges, from its own valence band, and may lie outside its own gap. They're left out where no such state was obtained in it, or its lowest isn't counted. A state isn't counted if a carrier has over 30% of its weight spread on the far half of the atoms, so shallow, hydrogen-like levels are missing, and such a donor or acceptor shows as charged across the gap. Nor is one in which the host breaks down at an extreme charge, by joining its anions with more holes than the parts bring or by further atoms leaving their sites, though most that have a milder charge's shape do count, as do most pairs with v_O at +2. Such states weren't searched in full. A state's energy is its cell's less the perfect cell's, with its electrons exchanged at the valence band's top and no reservoir for its atoms. Its nearest atoms are in Å from its middle. An atom's moment is the spin in its share of the cell, which can be a neighbour's dangling bond's. A small v is a vacancy.", "notes_with_values_in_HSE06_unless_they_name_another_method": ["Some of these results are doubtful; see the notes after them."], "band_gap_eV": {"HSE06": 1.1, "r2SCAN": 0.77}, "binding_energies": {"at_fixed_charge": [{"reaction": "C_Si(0) + P_Ge(+1) → C_Si–P_Ge(+1)", "binding_eV": {"HSE06": -0.49, "r2SCAN": -0.46, "r2SCAN_in_the_large_cell": -0.45}}, {"reaction": "C_Si(0) + P_Ge(+1) + e⁻ → C_Si–P_Ge(0)", "binding_eV": {"HSE06": 0.0}}, {"reaction": "C_Si(0) + P_Ge(+1) + 2 e⁻ → C_Si–P_Ge(-1)", "binding_eV": {"HSE06": 0.16}}], "by_fermi_level_in_HSE06": [{"fermi_level": "the valence band's top", "reaction": "C_Si(0) + P_Ge(+1) → C_Si–P_Ge(+1)", "binding_eV": {"HSE06": -0.49}}, {"fermi_level": "mid-gap", "reaction": "C_Si(0) + P_Ge(+1) → C_Si–P_Ge(+1)", "binding_eV": {"HSE06": -0.49}}, {"fermi_level": "the conduction band's bottom", "reaction": "C_Si(0) + P_Ge(+1) + 2 e⁻ → C_Si–P_Ge(-1)", "binding_eV": {"HSE06": 0.16}}], "between_neutral_defects_in_HSE06": {"binding_eV": {"HSE06": 0.0}, "with_their_carriers_in_the_crystal": ["P_Ge(+1)"]}, "further_apart_in_r2SCAN": {"charge": 1, "about": "Some pairings beyond nearest neighbours, on the nearest pair's kinds of site, each relaxed once at its spin, with no search. A negative energy means that it's bound more strongly.", "pairings": [{"sites_apart_Å": 4.6, "energy_above_the_nearest_pair_eV": {"r2SCAN": -0.51}}]}}, "stable_charges_in_HSE06": [1, 0, -1], "charge_transition_levels": [{"transition": "(+1/0)", "above_valence_band_eV": {"HSE06": 0.61, "r2SCAN": 0.29, "r2SCAN_in_the_large_cell": 0.3}, "below_conduction_band_in_HSE06_eV": 0.49}, {"transition": "(0/-1)", "above_valence_band_eV": {"HSE06": 0.93, "r2SCAN": 0.72, "r2SCAN_in_the_large_cell": 0.71}, "below_conduction_band_in_HSE06_eV": 0.16}], "parts_alone": {"C_Si": {"stable_charges_in_HSE06": [0], "charge_transition_levels": []}, "P_Ge": {"stable_charges_in_HSE06": [1], "charge_transition_levels": []}}, "states": [{"method": "HSE06, with r²SCAN's change to the finer mesh in its energy", "charge": 1, "stable_for_fermi_levels_eV": [0.0, 0.61], "net_spin_μB": 0, "structure": "One C lies on a 4-fold site of Si, with 1 P at 1.95 Å and 3 Ge at 2.13 to 2.14 Å. One P lies 0.33 Å from a 4-fold site of Ge, with 1 C at 1.95 Å and 3 Si at 2.40 Å. Those two atoms are 1.95 Å apart.", "energy_eV": {"HSE06": 3927.512}, "of_which_Kumagai_Oba_correction_eV": 0.054, "nearest_atoms": ["C -0.56 0.56 -0.56", "P 0.56 -0.56 0.56", "Ge 0.61 1.83 -1.83", "Ge -1.83 -0.61 -1.83", "Ge -1.83 1.83 0.61", "Si -0.62 -2.04 2.04", "Si 2.04 0.62 2.04", "Si 2.04 -2.04 -0.62"]}, {"method": "HSE06, with r²SCAN's change to the finer mesh in its energy", "charge": 0, "stable_for_fermi_levels_eV": [0.61, 0.93], "net_spin_μB": 1, "structure": "One P lies on a 4-fold site of Ge, with 3 Si at 2.29 Å. One C lies 0.58 Å from a 4-fold site of Si, with 3 Ge at 2.00 Å. Those two atoms are 3.01 Å apart. Its largest moments, in μB, are 0.68 on C.", "energy_eV": {"HSE06": 3928.118}, "of_which_Kumagai_Oba_correction_eV": 0, "nearest_atoms": ["P 0.87 0.87 -0.87", "C -0.87 -0.87 0.87", "Ge -1.83 -1.83 -0.60", "Ge -1.83 0.60 1.83", "Ge 0.60 -1.82 1.82", "Si 2.22 -0.40 -2.22", "Si 2.22 2.22 0.40", "Si -0.40 2.22 -2.22"]}, {"method": "HSE06, with r²SCAN's change to the finer mesh in its energy", "charge": -1, "stable_for_fermi_levels_eV": [0.93, 1.1], "net_spin_μB": 0, "structure": "One P lies on a 4-fold site of Ge, with 3 Si at 2.28 Å. One C lies 0.72 Å from a 4-fold site of Si, with 3 Ge at 1.94 Å. Those two atoms are 3.19 Å apart.", "energy_eV": {"HSE06": 3929.05}, "of_which_Kumagai_Oba_correction_eV": 0.129, "nearest_atoms": ["P 0.93 0.92 -0.92", "C -0.93 -0.92 0.92", "Ge -1.78 0.59 1.78", "Ge -1.78 -1.78 -0.59", "Ge 0.59 -1.78 1.78", "Si 2.26 -0.35 -2.26", "Si 2.26 2.26 0.35", "Si -0.35 2.25 -2.25"]}], "search": {"charges_tried": [-3, -2, -1, 0, 1, 2, 3], "r2SCAN_relaxations_in_the_small_cell": 309, "r2SCAN_relaxations_in_the_main_cell": 28, "HSE06_relaxations": 5}, "host_crystal": {"lattice": "relaxed in r²SCAN", "primitive_cell_Å": ["2.7725 -2.7725 0.0000", "-2.7725 0.0000 -2.7724", "2.7725 2.7725 0.0000"], "atoms_Å": ["Ge 2.7725 2.7725 0.0000", "Si 1.3863 -1.3863 -1.3862"], "static_permittivity_in_r2SCAN_xx_yy_zz": [13.0, 13.0, 13.0], "supercells": {"small": {"atoms": 64, "nearest_image_Å": 11.1}, "main": {"atoms": 216, "nearest_image_Å": 16.6, "matrix": [[3, 6, 3], [3, 0, 3], [3, 0, -3]], "k_point": [0.23, -0.23, -0.25]}, "large": {"atoms": 512, "nearest_image_Å": 22.2}}}, "notes_on_the_results": {"notes_with_values_in_HSE06_unless_they_name_another_method": ["C_Si–P_Ge(+1) is metastable: in r²SCAN the same atoms are 0.48 eV lower as another defect, which isn't counted and wasn't itself searched. There: One P lies on a 4-fold site of Si, with 3 Ge at 2.41 to 2.46 Å and 1 Si at 2.42 Å. One C lies on a 4-fold site of Si, with 1 Si at 1.98 Å and 3 Ge at 2.11 to 2.14 Å. One Si lies 0.34 Å from a 4-fold site of Ge, with 1 C at 1.98 Å, 1 P at 2.42 Å and 2 Si at 2.42 Å.", "C_Si–P_Ge(0) is metastable: in r²SCAN the same atoms are 0.59 eV lower as another defect, which isn't counted and wasn't itself searched. There: One P lies on a 4-fold site of Si, with 3 Ge at 2.37 Å and 1 C at 3.00 Å. One C lies 0.60 Å from a 4-fold site of Ge, with 3 Si at 1.91 Å. Those two atoms are 3.00 Å apart. Its largest moments, in μB, are 0.53 on C and 0.11 on P.", "C_Si–P_Ge(-1) is metastable: in r²SCAN the same atoms are 0.93 eV lower as another defect, which isn't counted and wasn't itself searched. There: One P lies on a 4-fold site of Si, with 3 Ge at 2.35 to 2.36 Å. One C lies 0.71 Å from a 4-fold site of Ge, with 3 Si at 1.85 to 1.86 Å. Those two atoms are 3.14 Å apart.", "C_Si(0) is metastable: in r²SCAN the same atoms are 0.65 eV lower as another defect, which isn't counted and wasn't itself searched. There: One Ge lies 0.33 Å from a 4-fold site of Si, with 1 C at 2.15 Å and 3 Ge at 2.49 Å. One C lies on a 4-fold site of Ge, with 3 Si at 2.00 Å and 1 Ge at 2.15 Å. Those two atoms are 2.15 Å apart."]}, "run_times": ["search of many r²SCAN relaxations, four at a time, in the small cell, 10 runs (64 atoms): 445 to 2,277 s each on 16 vCPUs (AMD EPYC).", "r²SCAN relaxation, in the main cell, 30 runs: 5 to 13 s each on one H100.", "HSE06 band edges, in the primitive cell (2 atoms): 12 s on 32 vCPUs (AMD EPYC).", "r²SCAN band edges, in the primitive cell, 2 runs (2 atoms): 7 to 19 s each on 32 vCPUs (AMD EPYC).", "HSE06 relaxation, in the main cell, 6 runs: 10 to 28 s each on one H100.", "r²SCAN single point, in the main cell on 2×2×2 k-points, 13 runs: 7 to 14 s each on one H100.", "r²SCAN single point, in the main cell, 3 runs: 4 to 6 s each on one H100.", "r²SCAN relaxation, in the large cell, 4 runs: 13 to 28 s each on one H100."]}